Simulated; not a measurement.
{"formula": "AlN", "space_group": "Fm-3m", "property": "point defect", "of": {"defect": "Ti on Al's site"}, "method": {"name": "HSE06 supercell at one k-point, with the atoms held where r²SCAN left them after a search in PBEsol, and corrected for its size", "program": "VASP 6.6.1, with our DFT code for the band gap and the permittivities, and pydefect 0.10.1 for the correction", "known_error": "Twelve levels of V to Ni in five semiconductors, none an oxide or halide, lay 0.2 eV too near the valence band on average and up to 0.75."}, "notes": ["VASP then ran HSE06 on four of the defect's structures and on the perfect cell, with the atoms held. Those are the states that were stable in r²SCAN or might become so, with any other spin that lay lowest in PBEsol but that neither of the two could hold, and the hybrid hasn't tested any other charge. The valence-band top is the perfect cell's highest level, moved by r²SCAN's step from its k-point to the true top, and the gap of 6.1 eV is HSE06's by our DFT code.", "Where Ti has a partly filled d or f shell, its levels are less sure, since its structures and spins come from semilocal functionals, and a hybrid too can misplace such a shell.", "Each charge's spin was chosen at a k-point that splits degenerate levels, and in PBEsol unless another came close there, so a higher one may be the true one. Only the nearest neighbours are listed, so longer bonds may be left out.", "The remaining notes are on the crystal's structure and ground state.", "A real form can lie above another if it is made at high pressure or temperature. DFT can also misrank two forms, as r²SCAN puts rutile above anatase, and hcp Co above bcc.", "The gap in r²SCAN is typically 20 to 30% too narrow, by our tests."], "caution": "Some of these results are doubtful; see the notes after them.", "values": {"host_band_gap_eV": 6.06, "stable_charges": [1, 0, -1, -2], "transition_levels": [{"charges": "+1/0", "above_valence_band_eV": 2.43, "below_conduction_band_eV": 3.63}, {"charges": "0/-1", "above_valence_band_eV": 3.89, "below_conduction_band_eV": 2.17}, {"charges": "-1/-2", "above_valence_band_eV": 5.12, "below_conduction_band_eV": 0.94}]}, "structure": {"cell": {"a": 4.038}, "sites": [["Al", "4a", 0, 0, 0], ["N", "4b", 0.5, 0.5, 0.5]], "relaxed_in": "r²SCAN", "starting_structure": "a calculated one from the Materials Project"}, "ground_state": {"method": "r²SCAN", "program": "our DFT code", "energy_above_hull_meV_per_atom": 169, "magnetic_order": "none"}, "notes_on_the_results": {"notes": ["Charges from +1 to −3 were calculated, in a supercell of 78 atoms whose images lie 9.5 Å apart. There, at one mean-value k-point, away from Γ, VASP relaxed 18 defect structures with PBEsol, and then, with r²SCAN, the best at each charge that the defect held. A relaxation stops, often at its first step in the second functional, once it is predicted to gain under 4 meV more in the first or 8 meV in the second, and that gain is counted. One that runs out of steps may have up to 50 meV left. The size correction (after Kumagai and Oba) uses a static permittivity of 17.9.", "As the Fermi level rises through the gap, the defect's charge goes from +1 to 0, then −1, then −2. (+1/0) lies 2.43 eV above the valence-band top and 3.63 eV below the conduction-band bottom. (0/−1) lies 3.89 eV above the valence-band top and 2.17 eV below the conduction-band bottom. (−1/−2) lies 5.12 eV above the valence-band top and 0.94 eV below the conduction-band bottom.", "Counting from the valence-band top, the study from r²SCAN's energies, in the same gap, has (+1/0) at 2.86 eV; (0/−1) at 4.06 eV; (−1/−2) at 5.17 eV.", "At a charge of +1, it has 6 N at 2.04 Å, where Al had 6 N at 2.02 Å. At a charge of 0, with one unpaired electron and 93% of the atoms' spin on one Ti, it has 6 N at 2.06 to 2.11 Å, where Al had 6 N at 2.02 Å. At a charge of −1, with two unpaired electrons and 95% of the atoms' spin on one Ti, it has 6 N at 2.13 to 2.17 Å, where Al had 6 N at 2.02 Å. At a charge of −2, with three unpaired electrons and 94% of the atoms' spin on one Ti, it has 6 N at 2.18 Å, where Al had 6 N at 2.02 Å.", "HSE06 often makes so wide a gap too narrow, by a few tenths of an eV or, in the widest, by over 2 eV, so levels may lie further from one edge or both than is given, and one just inside the true gap may be missed.", "The remaining notes are on the crystal's structure and ground state.", "The crystal lies 169 meV per atom above another structure of this formula, a measured one (COD 9008860) in space group P6_3mc."]}, "run_times": {"this_property": ["Our DFT code, r²SCAN single point (2 atoms, 8×8×8 k-mesh): 4 s on 4 vCPUs (Intel Xeon).", "Our DFT code, HSE06 single point with band energies (2 atoms, 7×7×7 k-mesh, bands at 1 k-point): 4 s on 16 vCPUs (AMD EPYC).", "Our DFT code, r²SCAN single point with band energies (2 atoms, 10×10×10 k-mesh, bands at 4 k-points): 2 s on 4 vCPUs (AMD EPYC).", "Our DFT code, r²SCAN DFPT Γ-point phonons, permittivity and Born charges with their ground state (2 atoms, 8×8×8 k-mesh, further k-points of its own for the field's response): 5 s on 4 vCPUs (AMD EPYC).", "pydefect, finite-size charge corrections, 23 runs: 2 to 3 s each on 4 vCPUs (AMD EPYC), summing to 59 s.", "Its runs, timed or not, include those on the perfect crystal, and the semilocal search for the defect's structures."]}}